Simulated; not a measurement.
{"formula": "MnRhPuO6", "space_group": "C2/c", "property": "relaxed structure and formation energy", "method": {"name": "r²SCAN+U (U = 1.7 eV on Mn)", "program": "dft", "known_error": "On oxides and halides with a U in our tests, it missed measured formation enthalpies by 0.03 eV per atom and volumes by 1% on average."}, "notes": ["A learned potential took the relaxation's first steps, and DFT finished it. No distortion of lower symmetry was looked for, except any that an order of spins or orbitals brings, so the crystal may be unstable against one.", "The values with spin–orbit coupling rest on a further run, with no atom moved and the spins started along c. All the others leave it out. With Pa to Cm we haven't tested the coupling's effect on the formation energy against measurement, and it can differ much between functionals and between programs.", "The hull is built from a list of measured and predicted phases of these elements, in the same method. Most of those were relaxed by a learned potential and then loosely by DFT, which in a few left the potential's cell as it was.", "The energies of the metals with a U, and of O₂, F₂ and Cl₂, each have a shift that is fitted to measured formation enthalpies.", "The density takes Pu's mass number as 244.", "A label such as O1 counts that element's sites, in the structure's order.", "Our list of phases has no other structure of this formula, so none was compared.", "A partly filled 5f shell has several states in r²SCAN, and a calculation can end in one that is up to 0.1 eV per atom above the lowest, with another gap and another ranking of the magnetic orders.", "The moments on plutonium are the spins alone, without the orbital moment, which opposes the spin and is usually as large or larger. The real moments on plutonium, and their order, may be quite different, or they may vanish.", "Plutonium has no stable isotope, so this crystal is radioactive.", "r²SCAN+U can choose the wrong magnetic order, or give one to a crystal that really has none.", "With a U, an order of the d orbitals can distort a crystal far more than it really does."], "caution": "Some of these results are doubtful; see the notes after them.", "values": {"formation_energy_eV_per_atom": -2.032, "energy_above_hull_meV_per_atom": 158, "band_gap_eV": 0.21, "gap_is_direct": false, "least_direct_gap_eV": 0.27, "density_g_per_cm3": 8.02, "volume_Å3_per_atom": 11.45, "magnetic_order": "ferromagnetic", "kind_of_order_is_decided_in_this_method": true, "net_moment_μB_per_formula_unit": 6.0, "formation_energy_with_spin_orbit_eV_per_atom": -2.08, "band_gap_with_spin_orbit_eV": 0.2, "dimensions_of_bonding": 3, "is_polar": false, "nearest_neighbours_Å": {"Mn–O": 1.92, "Rh–O": 2.0, "Pu–O": 2.03}, "neighbours": {"Mn": "6 O (2 at 1.92, 2 at 2.01 and 2 at 2.20 Å) [MnO₆ octahedron, uneven bonds]", "Rh": "6 O (2 at 2.00 and 4 at 2.02 Å) [RhO₆ octahedron, angles 85 to 93°]", "Pu": "6 O (2 at 2.03, 2 at 2.09 and 2 at 2.15 Å) [PuO₆ octahedron, angles 85 to 95°]", "O1": "1 Mn at 1.92 Å, 1 Rh at 2.02 Å and 1 Pu at 2.15 Å", "O2": "1 Rh at 2.00 Å, 1 Pu at 2.03 Å and 1 Mn at 2.20 Å", "O3": "1 Mn at 2.01 Å, 1 Rh at 2.02 Å and 1 Pu at 2.09 Å"}, "shortest_distances_of_other_pairs_Å": {"Rh–Pu": 2.93, "Mn–Rh": 3.64, "Mn–Pu": 3.67}, "lowest_mixture_of_other_formulas": [{"formula": "MnO2", "space_group": "P4_2/mnm", "share_of_atoms": 0.333, "formation_energy_eV_per_atom": -1.836, "structure_is_from": "the Materials Project"}, {"formula": "PuO2", "space_group": "Fm-3m", "share_of_atoms": 0.333, "formation_energy_eV_per_atom": -3.679, "structure_is_from": "the Materials Project"}, {"formula": "RhO2", "space_group": "P4_2/mnm", "share_of_atoms": 0.333, "formation_energy_eV_per_atom": -1.055, "structure_is_from": "the Materials Project"}], "energy_above_that_mixture_meV_per_atom": 158}, "structure": {"cell": {"a": 5.235, "b": 8.702, "c": 9.059, "beta": 92.46}, "sites": [["Mn", "4a", 0, 0, 0], ["Rh", "4e", 0, 0.327, 0.25], ["Pu", "4e", 0, 0.6634, 0.25], ["O", "8f", 0.1457, 0.1617, 0.1214], ["O", "8f", 0.1526, 0.4933, 0.1285], ["O", "8f", 0.1684, 0.1641, 0.6271]], "relaxed_in": "r²SCAN+U (U = 1.7 eV on Mn)", "before_relaxation": {"source": "a calculated one from the Alexandria database", "space_group": "P-31c", "cell": {"a": 5.183, "c": 9.567}, "sites": [["Mn", "2b", 0, 0, 0], ["Rh", "2c", "1/3", "2/3", 0.25], ["Pu", "2d", "2/3", "1/3", 0.25], ["O", "12i", 0.0039, 0.3437, 0.1312]]}}, "notes_on_the_results": {"notes": ["The crystal's relaxation began in space group P-31c with 18 atoms in the primitive cell, and didn't keep that symmetry.", "Through its 6 O, Mn shares corners with 6 Rh and 6 Pu. Through its 6 O, Rh shares edges with 3 Pu, and corners with 6 Mn. Through its 6 O, Pu shares edges with 3 Rh, and corners with 6 Mn.", "The formation energy is relative to Mn's fitted energy, fcc Rh, distorted δ-Pu (not its usual form, antiferromagnetic in r²SCAN, unlike the real metal) and O₂'s fitted energy.", "Occupations of the d shells' natural orbitals, out of 1 for each spin, with U = 1.7 eV on Mn: Mn, majority 0.99 × 3, 0.95, 0.54 and minority 0.22, 0.13, 0.08, 0.06, 0.04.", "The electrons with a U may settle in several states, and this is the lowest that a search found in this cell. The orbitals with a U have less symmetry than the starting structure, and the atoms were free to follow.", "The band gap is indirect, from a point near k = (0.53, 0, 0.18) to a point near k = (0.33, 0, 0.47). Both edges of the gap belong to the majority spin. The least direct gap within one spin lies at a point near k = (0.48, 0, 0.2). r²SCAN puts the filled 5f levels of plutonium too high and the empty ones too low, so the real gap may be much wider than r²SCAN's, as it was by 1.5 to 2 eV in our tests of three dioxides. Here k is in the reciprocal axes of the conventional cell.", "Spin–orbit coupling changes the gap by at most a third, and on average narrows the direct gaps by under a third of the least one, so the bands are taken not to be inverted by it."]}, "run_times": {"relaxation_and_ground_state": ["The learned potential PET-OMat, first guess at the structure, which DFT may not use (18 atoms): 8 s on 4 vCPUs (AMD EPYC).", "r²SCAN+U single point, 6 runs (18 atoms, spin-polarised): from 45 s (32 k-points, light settings) to 1.7 min (48 k-points) on 4 vCPUs (Intel Xeon), summing to 6.5 min.", "r²SCAN+U single point, 54 runs (spin-polarised): from 12 s (18 atoms, 196 k-points, light settings) to 8.8 min (36 atoms, 96 k-points, light settings) on 16 vCPUs, summing to 1.8 h.", "r²SCAN+U search for the lowest filling of the orbitals, 3 runs (18 atoms, 18 k-points, spin-polarised, light settings): 29 to 62 s each on 4 vCPUs, summing to 2.1 min.", "r²SCAN+U relaxation, 6 runs (spin-polarised): from 81 s (18 atoms, 196 k-points, 3 steps) to 17 min (36 atoms, 90 k-points, 14 steps) on 16 vCPUs, summing to 38 min.", "r²SCAN+U single point with band energies, 3 runs (18 atoms, spin-polarised): from 13 s (60 k-points, bands at 21 k-points) to 3.3 min (180 k-points, bands at 183 k-points) on 16 vCPUs, summing to 4.7 min.", "r²SCAN+U+SOC single point with band energies, 2 runs (18 atoms, 60 k-points): 87 s (bands at 21 k-points) and 5.5 min (with a search for the band edges over many further k-points) on 16 vCPUs (AMD EPYC).", "Together these used 42 vCPU-hours."]}}